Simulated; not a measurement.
{"material": "amorphous Mg₀.₈Si₀.₂O₁.₀₃N₀.₁₁ on 4H-SiC", "family": "amorphous insulators on GaN and silicon carbide", "design": {"channel": "4H-SiC", "host": "Mg", "guest": "Si", "share": 0.2, "nitrogen": 0.1}, "what": "one cell of amorphous Mg₀.₈Si₀.₂O₁.₀₃N₀.₁₁", "formula": "Mg48N6O63Si12", "method": "Quenched from the melt with the learned potential PET-MAD, which also gave the vibrations, and relaxed with its cell in r²SCAN (our DFT code). The gap with vibrations is from one snapshot, so its difference from the gap at rest is noisy. A gap is at Γ. It passes over one filled level for every 20 anions, and up to as many empty ones that are spread over fewer than ten atoms. The optical permittivity is from r²SCAN in VASP.", "check_against_measurements": {"summary": "Barriers for holes were compared with 18 photoemission values from three groups, mostly of simple oxides on GaN. A change of insulator within one group's values was 0.63 eV off, against 1.03 eV for predicting no change, but among the metal oxides alone it was hardly better than predicting no change. Barriers for electrons failed the same check (1.6 eV off, no better than no change), and oxynitrides, the interface's own dipole and the other properties are unchecked.", "properties": {"barrier for holes": {"bar": "missed, with an error in a change of 0.63 eV, where 0.5 was allowed and predicting no change gives 1.03", "least_change_taken_as_resolved": "0.65 eV"}}, "failed": {"barrier for electrons": "an error in a change of 1.63 eV, against a bar of 0.50 and 1.60 for predicting no change"}}, "known_limit": "Against 12 measured cases on GaN and SiC, ten of this method's conduction edges were within about 0.8 eV, as often high as low. MgO's was about 3 eV too low, and that of an oxide of Al and Ti 1.5 eV too high. So a change in the barrier for electrons between insulators was no better than predicting none.", "caveats": ["By our own rule, a cell is partly crystallised if its cations' strongest Bragg peak is over half a perfect crystal's. Glassy ones have 0.15 to 0.4 of it, and some lie between.", "The hybrid's gaps of these glasses can miss those of real films by about 2 eV either way. Silica's is 9.9 eV against a measured 8.9 (Afanas'ev and Stesmans, 2000), and MgO's barriers on GaN are 2.3 eV for holes and 0.1 for electrons, against a measured 1.2 and 2.8 (Supardan and colleagues, 2019)."], "quench_ps": 14.4, "partly_crystallised": false, "density_g_cm3": 2.851, "optical_permittivity_zz": 2.835, "gap_ev": {"r2scan": 3.261, "hse06": 4.092, "dielectric_dependent_pbe0": 5.68, "dielectric_dependent_pbe0_with_vibrations": 5.514}, "cations": {"Mg": {"anions_around": 4.625, "median_bond_angstrom": 2.044}, "Si": {"anions_around": 4.0, "median_bond_angstrom": 1.64}}, "largest_force_left_ev_angstrom": 0.025, "structure_from_learned_potential": {"lattice_angstrom": [[11.51, 0.0, 0.0], [0.0, 11.51, 0.0], [0.0, 0.0, 11.51]], "sites_fractional": [["Mg", 0.3103, 0.2637, 0.8072], ["Si", 0.2896, 0.0011, 0.9057], ["Mg", 0.0693, 0.4041, 0.8259], ["O", 0.9856, 0.8726, 0.9919], ["O", 0.6627, 0.144, 0.4743], ["Mg", 0.336, 0.1821, 0.0499], ["Mg", 0.8036, 0.0679, 0.9282], ["O", 0.3432, 0.4353, 0.83], ["Mg", 0.4435, 0.3359, 0.2632], ["Si", 0.79, 0.5293, 0.444], ["O", 0.5733, 0.4489, 0.2588], ["Mg", 0.6047, 0.4137, 0.0768], ["O", 0.6594, 0.5688, 0.4917], ["O", 0.9726, 0.0836, 0.9015], ["Mg", 0.5925, 0.18, 0.1192], ["O", 0.088, 0.4305, 0.4747], ["Mg", 0.7561, 0.5681, 0.9113], ["O", 0.4866, 0.8558, 0.132], ["O", 0.9416, 0.1844, 0.5189], ["O", 0.9624, 0.2962, 0.7455], ["O", 0.1002, 0.5409, 0.7335], ["N", 0.4578, 0.3023, 0.0818], ["Mg", 0.4022, 0.8424, 0.7283], ["Mg", 0.2771, 0.5557, 0.716], ["Mg", 0.5482, 0.5929, 0.3486], ["N", 0.8261, 0.6036, 0.3245], ["O", 0.2629, 0.1949, 0.6583], ["Mg", 0.6931, 0.1707, 0.646], ["O", 0.1663, 0.273, 0.8992], ["Si", 0.5125, 0.7193, 0.0917], ["O", 0.3145, 0.0197, 0.2818], ["O", 0.8116, 0.409, 0.8758], ["Mg", 0.1251, 0.3149, 0.0671], ["O", 0.9588, 0.9641, 0.4685], ["O", 0.3614, 0.8816, 0.8983], ["O", 0.3946, 0.6394, 0.0758], ["Mg", 0.3716, 0.9169, 0.4516], ["O", 0.6251, 0.0638, 0.9961], ["O", 0.9719, 0.8084, 0.2524], ["O", 0.2612, 0.558, 0.5467], ["O", 0.5256, 0.5018, 0.6974], ["O", 0.8567, 0.0592, 0.1011], ["Mg", 0.0364, 0.5674, 0.5755], ["Mg", 0.2762, 0.2446, 0.4934], ["O", 0.7363, 0.8791, 0.3231], ["O", 0.5959, 0.6817, 0.1998], ["Mg", 0.0431, 0.6721, 0.829], ["Mg", 0.2058, 0.0326, 0.6472], ["Mg", 0.1203, 0.8758, 0.3123], ["Si", 0.1084, 0.5491, 0.0386], ["Mg", 0.0562, 0.8326, 0.5557], ["Mg", 0.0062, 0.9386, 0.8149], ["Mg", 0.3107, 0.7186, 0.9292], ["O", 0.7781, 0.8155, 0.0773], ["O", 0.2241, 0.2151, 0.174], ["Si", 0.5353, 0.1199, 0.4126], ["O", 0.087, 0.0355, 0.2326], ["Si", 0.856, 0.8163, 0.9557], ["O", 0.3107, 0.3814, 0.3944], ["O", 0.0348, 0.037, 0.6667], ["Mg", 0.5488, 0.661, 0.7957], ["O", 0.7514, 0.8147, 0.5592], ["O", 0.3531, 0.9618, 0.6195], ["Mg", 0.7659, 0.6709, 0.171], ["Mg", 0.0663, 0.7666, 0.1002], ["O", 0.4946, 0.283, 0.7778], ["O", 0.7174, 0.6233, 0.7573], ["O", 0.56, 0.8034, 0.6997], ["Mg", 0.6757, 0.9278, 0.7125], ["Mg", 0.4285, 0.1125, 0.6505], ["O", 0.8871, 0.6839, 0.9145], ["Mg", 0.8462, 0.9181, 0.2024], ["Mg", 0.7191, 0.9664, 0.469], ["O", 0.8598, 0.1547, 0.2987], ["O", 0.9982, 0.7924, 0.7158], ["N", 0.1511, 0.6659, 0.965], ["O", 0.9712, 0.2559, 0.1102], ["Si", 0.4865, 0.4218, 0.8034], ["Mg", 0.0698, 0.166, 0.8], ["N", 0.7428, 0.284, 0.1453], ["Mg", 0.0087, 0.6342, 0.3143], ["O", 0.2434, 0.0206, 0.0386], ["Mg", 0.2954, 0.6975, 0.4487], ["Mg", 0.7484, 0.4499, 0.2417], ["N", 0.7828, 0.8945, 0.8555], ["Mg", 0.914, 0.3472, 0.5422], ["Mg", 0.3258, 0.9127, 0.1497], ["Si", 0.2069, 0.1107, 0.2678], ["O", 0.7564, 0.5199, 0.0816], ["Mg", 0.3762, 0.4534, 0.0104], ["O", 0.2062, 0.5853, 0.3388], ["Mg", 0.0032, 0.1166, 0.3729], ["Mg", 0.0332, 0.0411, 0.0538], ["O", 0.7527, 0.1928, 0.8224], ["Mg", 0.5954, 0.732, 0.549], ["N", 0.4642, 0.7416, 0.4172], ["Mg", 0.6912, 0.4967, 0.6506], ["O", 0.3672, 0.6817, 0.7771], ["O", 0.2046, 0.8497, 0.4627], ["O", 0.8691, 0.5189, 0.5632], ["O", 0.7996, 0.0345, 0.6225], ["Mg", 0.7219, 0.2436, 0.3467], ["Si", 0.8235, 0.3076, 0.7813], ["O", 0.2204, 0.4696, 0.0872], ["Mg", 0.6315, 0.8934, 0.9856], ["O", 0.4317, 0.1725, 0.489], ["O", 0.5749, 0.7276, 0.9653], ["O", 0.1819, 0.0019, 0.8163], ["O", 0.1693, 0.1571, 0.3964], ["O", 0.5507, 0.1897, 0.2905], ["Mg", 0.8236, 0.7491, 0.7116], ["O", 0.5451, 0.4763, 0.9226], ["O", 0.0475, 0.5992, 0.1556], ["O", 0.0029, 0.6996, 0.473], ["Mg", 0.2553, 0.6305, 0.1841], ["O", 0.2128, 0.7961, 0.1888], ["O", 0.7595, 0.3339, 0.6552], ["Mg", 0.8682, 0.3884, 0.0365], ["Si", 0.2159, 0.4791, 0.435], ["Si", 0.8561, 0.1897, 0.1616], ["O", 0.5767, 0.0667, 0.7128], ["O", 0.7891, 0.3887, 0.4038], ["Mg", 0.5589, 0.1468, 0.8626], ["Si", 0.9293, 0.0568, 0.5751], ["O", 0.0235, 0.4501, 0.9833], ["Mg", 0.8533, 0.7763, 0.4101], ["Mg", 0.5661, 0.84, 0.2997], ["O", 0.3744, 0.1153, 0.8852], ["O", 0.5318, 0.9796, 0.4059]]}, "structure_after_r2scan": {"lattice_angstrom": [[11.205, 0.126, -0.035], [0.126, 11.701, 0.01], [-0.035, 0.01, 11.534]], "sites_fractional": [["Mg", 0.3181, 0.2637, 0.8068], ["Si", 0.2957, 0.0007, 0.9055], ["Mg", 0.0792, 0.4031, 0.8305], ["O", 0.9881, 0.8712, 0.9917], ["O", 0.6594, 0.1507, 0.4725], ["Mg", 0.3261, 0.1886, 0.0389], ["Mg", 0.8027, 0.067, 0.9307], ["O", 0.3392, 0.4366, 0.8281], ["Mg", 0.4347, 0.3371, 0.2558], ["Si", 0.7895, 0.5282, 0.4429], ["O", 0.5664, 0.4507, 0.2554], ["Mg", 0.6035, 0.4099, 0.0743], ["O", 0.6563, 0.5696, 0.4914], ["O", 0.9752, 0.0818, 0.9061], ["Mg", 0.5876, 0.1814, 0.1164], ["O", 0.0904, 0.4286, 0.4755], ["Mg", 0.753, 0.5694, 0.912], ["O", 0.4925, 0.8535, 0.1255], ["O", 0.9397, 0.1841, 0.5215], ["O", 0.9689, 0.2952, 0.7559], ["O", 0.1002, 0.5392, 0.7359], ["N", 0.4534, 0.3036, 0.0741], ["Mg", 0.3962, 0.8429, 0.7257], ["Mg", 0.2794, 0.5571, 0.7134], ["Mg", 0.5489, 0.5953, 0.3446], ["N", 0.8263, 0.6022, 0.3257], ["O", 0.2577, 0.1959, 0.662], ["Mg", 0.6898, 0.1742, 0.6444], ["O", 0.18, 0.2678, 0.9146], ["Si", 0.5211, 0.717, 0.0893], ["O", 0.3154, 0.0102, 0.2861], ["O", 0.8055, 0.408, 0.8753], ["Mg", 0.1267, 0.3175, 0.079], ["O", 0.9594, 0.9676, 0.4703], ["O", 0.3694, 0.8811, 0.8996], ["O", 0.401, 0.6399, 0.0744], ["Mg", 0.3701, 0.9151, 0.4477], ["O", 0.6235, 0.0641, 0.9963], ["O", 0.9726, 0.8059, 0.2538], ["O", 0.2627, 0.5585, 0.5441], ["O", 0.5233, 0.5039, 0.6976], ["O", 0.8567, 0.0609, 0.105], ["Mg", 0.0363, 0.5648, 0.5778], ["Mg", 0.2681, 0.2499, 0.4949], ["O", 0.7377, 0.8811, 0.3228], ["O", 0.6044, 0.6814, 0.1995], ["Mg", 0.0454, 0.6708, 0.8313], ["Mg", 0.2008, 0.0366, 0.6454], ["Mg", 0.1216, 0.8754, 0.3105], ["Si", 0.105, 0.548, 0.0438], ["Mg", 0.0539, 0.8296, 0.5557], ["Mg", 0.0067, 0.9391, 0.8168], ["Mg", 0.313, 0.7198, 0.9305], ["O", 0.7784, 0.817, 0.0775], ["O", 0.2297, 0.2105, 0.1808], ["Si", 0.5309, 0.1209, 0.4105], ["O", 0.087, 0.0346, 0.234], ["Si", 0.8555, 0.8169, 0.9553], ["O", 0.3119, 0.3815, 0.3918], ["O", 0.0302, 0.0382, 0.6724], ["Mg", 0.5483, 0.6637, 0.7919], ["O", 0.7527, 0.8154, 0.557], ["O", 0.3488, 0.9607, 0.6149], ["Mg", 0.7806, 0.6676, 0.1661], ["Mg", 0.0661, 0.7634, 0.101], ["O", 0.4992, 0.2882, 0.7798], ["O", 0.7199, 0.6239, 0.7549], ["O", 0.5589, 0.8051, 0.6973], ["Mg", 0.6729, 0.931, 0.7109], ["Mg", 0.4238, 0.1065, 0.645], ["O", 0.8863, 0.6849, 0.9173], ["Mg", 0.846, 0.9179, 0.2013], ["Mg", 0.7198, 0.9678, 0.4669], ["O", 0.8568, 0.1602, 0.2997], ["O", 0.0023, 0.7931, 0.7186], ["N", 0.1545, 0.6594, 0.9701], ["O", 0.9721, 0.2549, 0.112], ["Si", 0.4875, 0.4245, 0.8039], ["Mg", 0.0761, 0.1641, 0.8101], ["N", 0.7381, 0.2853, 0.1427], ["Mg", 0.0131, 0.6338, 0.3168], ["O", 0.2449, 0.0213, 0.0371], ["Mg", 0.2944, 0.6978, 0.4478], ["Mg", 0.7468, 0.4523, 0.24], ["N", 0.7821, 0.8959, 0.8544], ["Mg", 0.9124, 0.3455, 0.5399], ["Mg", 0.3275, 0.9117, 0.1487], ["Si", 0.2093, 0.1066, 0.2717], ["O", 0.7587, 0.5186, 0.0809], ["Mg", 0.3722, 0.4536, 0.0079], ["O", 0.2039, 0.5852, 0.3365], ["Mg", 0.0004, 0.1142, 0.3749], ["Mg", 0.0383, 0.0393, 0.0565], ["O", 0.7538, 0.193, 0.8229], ["Mg", 0.595, 0.7346, 0.5462], ["N", 0.4641, 0.7449, 0.4121], ["Mg", 0.6943, 0.4978, 0.6506], ["O", 0.3618, 0.6856, 0.775], ["O", 0.2023, 0.8452, 0.4608], ["O", 0.8687, 0.5143, 0.5632], ["O", 0.7943, 0.0345, 0.6206], ["Mg", 0.7146, 0.2494, 0.3446], ["Si", 0.8245, 0.3065, 0.7834], ["O", 0.2206, 0.4711, 0.0991], ["Mg", 0.6241, 0.8954, 0.9851], ["O", 0.4235, 0.1701, 0.4876], ["O", 0.5829, 0.7235, 0.9624], ["O", 0.1862, 0.0008, 0.8147], ["O", 0.1695, 0.1534, 0.3991], ["O", 0.5418, 0.1887, 0.2875], ["Mg", 0.8222, 0.7518, 0.713], ["O", 0.5452, 0.4794, 0.922], ["O", 0.0324, 0.6003, 0.1535], ["O", 0.0023, 0.6964, 0.4768], ["Mg", 0.2638, 0.6316, 0.1838], ["O", 0.2163, 0.7945, 0.1872], ["O", 0.7614, 0.3329, 0.6557], ["Mg", 0.8667, 0.3853, 0.0346], ["Si", 0.2177, 0.4805, 0.4332], ["Si", 0.8545, 0.1909, 0.1623], ["O", 0.5744, 0.0699, 0.7122], ["O", 0.7874, 0.39, 0.4023], ["Mg", 0.5619, 0.1496, 0.8613], ["Si", 0.927, 0.0583, 0.5764], ["O", 0.0258, 0.4474, 0.9856], ["Mg", 0.8499, 0.7719, 0.4088], ["Mg", 0.5689, 0.8402, 0.2972], ["O", 0.3791, 0.1125, 0.8824], ["O", 0.5345, 0.982, 0.4074]]}, "run_times": ["r²SCAN and HSE06 on the channel's crystal in our DFT code (8 atoms): 8 s on 16 vCPUs (Intel Xeon).", "melt, quench and vibrations of the glass with PET-MAD, 6 runs (129 atoms): 1,455 to 1,826 s each on 4 vCPUs (Intel Xeon).", "r²SCAN relaxation of the glass in our DFT code, 6 runs (129 atoms): 192 to 346 s each on 16 vCPUs (Intel Xeon).", "levels of the glass in our DFT code, once with HSE06 and twice with dielectric-dependent PBE0, 6 runs (129 atoms): 408 to 715 s each on 16 vCPUs (Intel Xeon).", "melt and quench of the insulator on the channel with PET-MAD, 10 runs (297 atoms): 570 to 1,697 s each on 16 vCPUs (AMD EPYC, Intel Xeon).", "r²SCAN relaxation of the stack in our DFT code, 10 runs (393 atoms): 175 to 640 s each on 16 vCPUs (Intel Xeon)."]}